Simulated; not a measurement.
{"formula": "K17Fe5O16", "space_group": "Cm", "property": "band gap and magnetic moments under pressure", "method": {"name": "r²SCAN+U (U = 2.5 eV on Fe), from cells of slightly less and more volume with the shape and atoms relaxed, at 0 K", "program": "dft", "known_error": "In our tests of r²SCAN on nine mostly stiff crystals without moments, the gap's dE/d ln V was on average 1.0 eV from the measured one and its dE/dP 7 meV per GPa, though a soft crystal's error per GPa can be many times that, and those tests say nothing of a magnet's slopes."}, "notes": ["The remaining notes are on the crystal's structure and ground state.", "In our tests on oxides, the gap in r²SCAN with a U missed measured ones by 0.5 eV on average, and was about as often too wide as too narrow.", "r²SCAN+U can choose the wrong magnetic order, or give one to a crystal that really has none."], "caution": "The crystal's structure or ground state is in some doubt; see the notes after the results.", "values": {"gap_slope_with_pressure_meV_per_GPa": 76.1, "gap_slope_with_log_volume_eV": -3.52, "least_direct_gap_slope_with_log_volume_eV": -3.39, "log_moment_slope_with_log_volume": 0.06, "hydrostatic_bulk_modulus_GPa": 46.3}, "structure": {"cell": {"a": 6.699, "b": 35.842, "c": 6.687, "beta": 119.23}, "sites": [["K", "2a", 0, 0, 0], ["K", "4b", -0.0013, 0.1683, 0.0214], ["K", "4b", 0.0394, 0.4533, 0.4156], ["K", "4b", 0.041, 0.3607, 0.4316], ["K", "4b", 0.0556, 0.2666, 0.4256], ["K", "4b", 0.4405, 0.2256, 0.873], ["K", "4b", 0.4521, 0.1376, 0.8875], ["K", "4b", 0.4548, 0.0459, 0.8734], ["K", "4b", 0.4949, 0.4158, 0.2922], ["Fe", "2a", 0.9972, 0, 0.4901], ["Fe", "4b", 0.4966, 0.4107, 0.8029], ["Fe", "4b", 0.4959, 0.3212, 0.4993], ["O", "2a", 0.2669, 0, 0.4728], ["O", "2a", 0.73, 0, 0.206], ["O", "4b", -0.0008, 0.1286, 0.6126], ["O", "4b", 0.2262, 0.3151, 0.2172], ["O", "4b", 0.2282, 0.4074, 0.8219], ["O", "4b", 0.2629, 0.0926, 0.0876], ["O", "4b", 0.2644, 0.1866, 0.4796], ["O", "4b", 0.497, 0.457, 0.6585], ["O", "4b", 0.4959, 0.2869, 0.7132]], "relaxed_in": "r²SCAN+U (U = 2.5 eV on Fe)", "starting_structure": "a calculated one from the Materials Project"}, "ground_state": {"method": "r²SCAN+U", "program": "dft", "energy_above_hull_meV_per_atom": 0, "band_gap_eV": 2.48, "magnetic_order": "ferrimagnetic", "kind_of_order_is_decided_in_this_method": false}, "notes_on_the_results": {"notes": ["With 2% less and more volume (steps of 0.02 in ln V), and the shape and atoms relaxed, in the same magnetic order, the pressure changes by +0.97 and −0.88 GPa, which is a bulk modulus of 46.3 GPa. Each 1% of volume changes a by 0.37%, b by 0.31% and c by 0.33%, and the angles too.", "The r²SCAN+U gap changes by +70 meV when squeezed and by −71 meV when stretched, so dE/d ln V is −3.52 eV and dE/dP is 76.1 meV per GPa.", "The least direct gap changes by +68 meV when squeezed and by −68 meV when stretched, so its dE/d ln V is −3.39 eV and its dE/dP is 73.2 meV per GPa.", "The integral of the spin density's size, which is 0.63 μB per atom, changes by −0.12% when squeezed and by +0.11% when stretched, so d ln m/d ln V is 0.06. The net moment doesn't change.", "The remaining notes are on the crystal's structure and ground state.", "The magnetic order is undecided, since the lowest states are too close to rank with confidence."]}, "run_times": {"this_property": ["r²SCAN+U relaxation in a fixed cell, 7 runs (38 atoms, 72 k-points, spin-polarised): from 2.0 min (2 steps) to 8.5 min (5 steps) on 16 vCPUs, summing to 28 min.", "r²SCAN+U single point with band energies, 3 runs (38 atoms, 72 k-points, bands at 38 k-points, spin-polarised): 85 s to 2.2 min each on 16 vCPUs, summing to 5.2 min.", "Together these used 8.9 vCPU-hours."]}}